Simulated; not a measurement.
{"formula": "CsRb2UF6", "space_group": "R3", "property": "orbital make-up of the electronic states", "method": {"name": "r²SCAN+U (U = 1 eV on uranium), with Löwdin's projections of the states", "program": "dft", "known_error": "We haven't tested it with a U on an f shell, and without a U another choice of orbitals often changes a share by 10 to 60% of itself, and typically moves a centre by 0.1 eV, or by 0.3 for an early metal's d and 0.7 for a metal's p."}, "notes": ["The DFT code projects the states on free atoms' orbitals, made orthogonal by Löwdin's method, and our own script averages over energy, so counts and shares are approximate.", "A shell's centre is the mean energy of the middle 80% of its filled states, over all its element's atoms, and its marks are the means around their 10% and 90% points. Its count includes its share of the bonds, so a formally empty shell has one too.", "What a shell has below the lowest energy that is counted, as in the 2s bands of N, O and F, is left out, so its count can be short.", "Energies are from the valence-band top, and states are counted down to −12 eV, or −17 for Cs 5p and Rb 4p. A shell may have gaps between its marks, so its centre is a mean and needn't be a level. Weight in a distant band can pull a mark far out, and the centre too.", "The U lowers the filled states of the shell that it acts on and raises the empty ones, so these figures depend on its size.", "In reality the 5f states of U are much changed by spin–orbit coupling and by correlation, which are left out, so their figures are only a rough guide.", "The shares of the highest filled and the lowest empty state are means over any states that are degenerate with them. Those within 0.3 eV can differ, since a flatter band nearby can outweigh that state.", "The empty d shell of Cs isn't projected on, so the other atoms' shares take in part of that weight.", "The d shell of U is wide enough to take in part of the neighbours' states, so its weight in the filled states can be too high.", "These states are calculated without spin–orbit coupling, which would split Cs 5p and Rb 4p.", "The remaining notes are on the crystal's structure and ground state.", "The ground state's moments on uranium are the spins alone, without the orbital moments that spin–orbit coupling brings. The real moments on uranium, and their order, may be quite different, or they may vanish.", "In our tests on UO₂, CeO₂ and CeF₃, the gap in r²SCAN+U was about 1 to 3 eV too narrow (against the measured gaps in Chen and Kaltsoyannis, J. Phys. Chem. C 126, 11426, 2022; Lukens et al., Chemical Science, 2023; and Itoh et al., Journal of Luminescence, 2009).", "With spin–orbit coupling a gap in r²SCAN+U is usually too narrow, so it needn't be nearer the real one than the gap without.", "r²SCAN+U can choose the wrong magnetic order, or give one to a crystal that really has none."], "caution": "Some of these results are doubtful; see the notes after them.", "structure": {"cell": {"a": 6.943, "c": 17.463}, "sites": [["Cs", "3a", 0, 0, 0], ["Rb", "3a", 0, 0, 0.2225], ["Rb", "3a", 0, 0, 0.7322], ["U", "3a", 0, 0, 0.5125], ["F", "9b", 0.0583, 0.3476, 0.1181], ["F", "9b", 0.0866, 0.6745, 0.2676]], "relaxed_in": "r²SCAN+U (U = 1 eV on uranium)", "starting_structure": "a calculated one from the Alexandria database"}, "values": {"filled_shells": {"Cs 5p": {"electrons_per_atom": 5.9, "centre_eV": -10.25, "lower_mark_eV": -10.3, "upper_mark_eV": -9.4}, "Rb 4p": {"electrons_per_atom": 6.0, "centre_eV": -12.7, "lower_mark_eV": -12.8, "upper_mark_eV": -12.6}, "U 6d": {"electrons_per_atom": 0.9, "centre_eV": -6.87, "lower_mark_eV": -7.2, "upper_mark_eV": -6.6}, "U 5f": {"electrons_per_atom": 3.2, "centre_eV": -0.09, "lower_mark_eV": -3.5, "upper_mark_eV": 0.0}, "F 2p": {"electrons_per_atom": 5.6, "centre_eV": -6.37, "lower_mark_eV": -7.0, "upper_mark_eV": -5.9}}, "shares_within_0.3_eV_of_the_valence_band_top_percent": {"U 5f": 96, "F 2p": 3, "the rest": 1}, "shares_within_0.3_eV_of_the_conduction_band_bottom_percent": {"U 5f": 3, "F 2p": 1, "the rest": 96}, "shares_of_the_highest_filled_state_percent": {"U 5f": 96, "F 2p": 3, "the rest": 1}, "shares_of_the_lowest_empty_state_percent": {"U 5f": 7, "the rest": 93}, "other_spins_edge_below_the_valence_band_top_eV": 5.8, "other_spins_edge_above_the_conduction_band_bottom_eV": 0.06, "top_and_bottom_have_opposite_spins": false}, "ground_state": {"method": "r²SCAN+U", "program": "dft", "energy_above_hull_meV_per_atom": 45, "magnetic_order": "ferromagnetic", "kind_of_order_is_decided_in_this_method": false}, "notes_on_the_results": {"notes": ["The highest energy at which Cs 5p holds most of the states is −10.20 eV, and the next band begins 2.95 eV above that. The highest energy at which Rb 4p holds most of the states is −12.55 eV, and the next band begins 2.25 eV above that.", "The rest of the states lies in shells that aren't named, such as most elements' outer s, or in no orbital, as between the atoms. At the conduction-band bottom it is so large that the named shells are a poor description. Most metals' empty p shells aren't projected on, so their neighbours' counts and shares take in part of that weight.", "The remaining notes are on the crystal's structure and ground state.", "The crystal's relaxation began in space group P1 with 10 atoms in the primitive cell, and ended within 0.03 Å of the higher symmetry of space group R3.", "The magnetic order is undecided, since the lowest states are too close to rank with confidence.", "The electrons with a U may settle in several states, and this is the lowest that a search found in this cell."]}, "run_times": {"this_property": ["r²SCAN+U single point with density of states (10 atoms, 5×5×5 k-mesh, 10×10×10 k-mesh for the density of states, spin-polarised): 2.0 min on 16 vCPUs (AMD EPYC)."]}}